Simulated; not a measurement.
{"step": "cyclo[CH2CH2CH2CH2CH]* → cyclo[CH2CH2CH2CHCH]* + H*", "face": "tetragonal MoSi₂(112)", "about": "Part of a network of reactions for the thermal atomic layer deposition of MoSi2 on itself. The slab was cut from the crystal at rev-vdW-DF2's lattice (a = 3.215, c = 7.867 Å), and is 8.3 Å thick, with its lowest 57% of atoms held and Si outermost. In rev-vdW-DF2 it had the lowest surface energy of 19 endings of 9 low-index faces that aren't polar, each in its smallest cell, at chemical potentials midway between those of the film's equilibria with its two neighbouring solids. In rev-vdW-DF2's tests of this slab with Cl, CO and an adatom, a finer k-mesh than the energies' moved an energy of adsorption by up to 0.02 eV (1.8%), a wider cell (where the site was the same) by 0.03 eV (2.3%), and more held layers by 0.09 eV (7.4%), where the percentages are of those energies' mean size. Its outer atoms shift off their symmetric places, in patterns that lie within 0.02 eV a cell of one another. The film is taken to be this form of the crystal, though it may grow in another, or be amorphous.", "method": "Plane-wave PAW DFT in our DFT code. rev-vdW-DF2 made the structures and vibrations, from starts that learned potentials proposed, and r²SCAN+rVV10, optB88-vdW and RPBE are single points on those structures. optB88-vdW is close kin to rev-vdW-DF2, so their agreement shows little, and RPBE has no dispersion, so it binds large fragments too weakly. A star marks what is adsorbed. Each fragment is alone in its cell on a clean face, where a film that grows is crowded and rough. Energies are electronic, with no zero-point energy unless they say so. The slab is Mo24Si60, with its lowest 48 atoms held, in a cell of 1.24 nm² by 25 Å, with a dipole correction. Its k-mesh is 2×2 shifted for structures and 3×3 for energies, which are extrapolated from a Gaussian smearing of 0.2 eV. Each energy had a search for lower electronic states. rev-vdW-DF2's also tested for a magnet, and the other methods have spin only where it found one. Wavenumbers are with the slab held still, so by the reduced mass the stretch of a bond to one of its atoms is too low, by up to about half where that atom is much the lighter. Reactants and products are each at their lowest found, and apart, from runs that aren't among those timed here. Atoms count as bonded within 1.22 times the sum of their covalent radii plus 0.1 Å, and hollows of different stacking aren't told apart.", "search": "The learned potential PET-MAD began 18 scans and 40 guesses with the bonds half made, and refined the lowest, which it also tried at 24 other places. Another learned potential climbed from 32 copies of the lowest tops. DFT tried 4 of the lowest paths, and a lower one may exist. Moves between sites and conformers are taken to be faster than the step. One calculator jumped between all these structures, which is the likely cause of any warning on its trajectory's energy.", "known_errors": ["Against 15 barriers of small molecules on Ru, Rh, Ir and NiAl, derived from measurements (three are those of functionals that match molecular beams, one of them RPBE), the mean absolute error was 0.41 eV (46% of the mean size) in rev-vdW-DF2, 0.50 (55%) in r²SCAN+rVV10, 0.35 (39%) in optB88-vdW and 0.16 (18%) in RPBE. On average rev-vdW-DF2 put the 7 from the gas 0.56 eV (77%) too low, the 5 splittings on the surface 0.29 eV (31%) too low and the 3 recombinations 0.28 eV (22%) too high. In rev-vdW-DF2, 29 differences between them of over 0.2 eV (0.87 on average) were 58% off, and 86% had the right sign. So rev-vdW-DF2 missed our pass mark (0.2 eV and 25%, with differences under 50% off and 85% right in sign). RPBE met it. Trends between faces are barely tested. No measured case had a halogen, a precursor or a large ligand, or was on Mo or a silicide.", "A random 162 steps were searched again on PET-MAD alone, about three times as hard and from another seed. In rev-vdW-DF2 its top was over 0.1 eV lower (about 14% of a typical barrier) in 24, and that much higher in 11. Only 10 of the lower ones were converged saddles that lead to the products, and those were at most 0.5 eV lower.", "As a test of the program alone, VASP made r²SCAN+rVV10 single points on the same structures for 1099 steps of smaller fragments without spin. Its barriers differed from our DFT code's by a mean 0.004 eV (0.6% of their mean size), and by at most 0.03."], "outcome": "The top is a saddle that was converged on DFT's forces, with a negative curvature along its mode. DFT relaxations from its two sides gave the structures before and after it. Those could stop at 0.05 eV/Å, so either may be a shelf and no true minimum.", "top_above_the_reactants_eV": {"rev-vdW-DF2": 1.63, "r²SCAN+rVV10": 1.77, "optB88-vdW": 1.69, "RPBE": 1.82, "range": "0.19 eV, 11% of their mean size (0.14 eV without RPBE)"}, "reaction_energy_eV": {"rev-vdW-DF2": 0.17, "r²SCAN+rVV10": 0.1, "optB88-vdW": 0.18, "RPBE": 0.35, "range": "0.25 eV, 125% of their mean size (0.08 eV without RPBE)", "signs": "agree"}, "rates": {"about": "By transition-state theory, at kT/h over the highest in free energy of the top and the two sides, with no tunnelling, diffusion or count of equivalent paths. Where two fragments meet, a constant is per site, and is to be multiplied by both coverages. The adsorbate's atoms vibrate harmonically on a rigid slab, with imaginary modes and those under 50 cm⁻¹ raised to that, which understates the entropy of what is loosely bound.", "°C": [200, 300, 400], "forward": {"rev-vdW-DF2_zero_point_change_to_the_top_eV": -0.19, "rev-vdW-DF2_prefactor_over_the_top_at_300_°C_per_s": "4.5e+12", "log10_rate_constant_per_s": {"rev-vdW-DF2": [-2.7, 0.0, 2.0], "r²SCAN+rVV10": [-4.2, -1.2, 0.9], "optB88-vdW": [-3.3, -0.5, 1.6], "RPBE": [-4.8, -1.7, 0.5], "range": [2.1, 1.7, 1.5], "range_without_RPBE": [1.5, 1.2, 1.1]}}, "backward": {"rev-vdW-DF2_zero_point_change_to_the_top_eV": -0.08, "rev-vdW-DF2_prefactor_over_the_top_at_300_°C_per_s": "3.6e+13", "log10_rate_constant_per_s": {"rev-vdW-DF2": [-1.3, 1.4, 3.3], "r²SCAN+rVV10": [-3.5, -0.4, 1.7], "optB88-vdW": [-1.7, 1.1, 3.0], "RPBE": [-1.3, 1.3, 3.2], "range": [2.2, 1.8, 1.6], "range_without_RPBE": [2.2, 1.8, 1.6]}}}, "in_rev-vdW-DF2": {"apart": {"cyclo[CH2CH2CH2CH2CH]*": "C to 1 Si", "cyclo[CH2CH2CH2CHCH]*": "C to 1 Si (×2)", "H*": "H to 1 Si"}, "along_the_path": {"before": {"eV_against_the_top_on_the_structures_mesh": -1.58, "parting_C3–H4_Å": 1.1, "bonded": "C to 1 Si"}, "top": {"eV_against_the_top_on_the_structures_mesh": 0.0, "parting_C3–H4_Å": 2.12, "bonded": "C to 1 Si; H to 1 Mo"}, "after": {"eV_against_the_top_on_the_structures_mesh": -0.09, "parting_C3–H4_Å": 2.49, "bonded": "H to 1 Mo and 1 Si"}}, "at_the_top": {"bonds_to_the_slab_Å": {"C1–Si(s)": [2.16], "H4–Mo(s)": [1.76]}, "own_bonds_Å": {"C1–C3": 1.4, "C3–C6": 1.49, "C6–C9": 1.54, "C1–C12": 1.53, "C9–C12": 1.54}, "bader_charge_e": -0.41, "bader_charges_e": {"C1": -0.33, "C3": -0.04, "C6": 0.03, "C9": 0.03, "C12": 0.04}, "work_function_eV": {"clean": 4.58, "with_it": 3.83}, "d_band_centre_of_the_bonded_atoms_when_clean_eV": -0.28, "largest_move_of_a_slab_atom_Å": 0.12, "wavenumbers_cm-1": "69i 45 67 115 131 171 266 339 409 573 589 732 736 812 841 873 892 915 941 993 1003 1053 1088 1162 1181 1251 1255 1271 1317 1381 1406 1432 1440 1663 2865 2913 2916 2931 2967 3012 3024 3086", "structure_Å": "C1 0.00 0.00 2.21; H2 -1.07 -0.22 2.19; C3 0.47 1.29 2.51; H4 1.35 1.64 0.61; H5 -0.12 2.20 2.36; C6 1.82 1.26 3.11; H7 2.51 2.02 2.70; H8 1.72 1.50 4.19; C9 2.28 -0.20 2.91; H10 2.97 -0.55 3.70; H11 2.82 -0.28 1.95; C12 0.97 -1.00 2.84; H13 0.61 -1.26 3.85; H14 1.07 -1.94 2.28; Si(s) 0.25 0.09 0.07; Mo(s) 1.62 1.88 -1.11"}}, "run_times": ["a search for a fragment's poses with the learned potential PET-MAD (98 atoms): 679 s on 16 vCPUs (AMD EPYC).", "a search for a step's saddles with the learned potential PET-MAD (98 atoms): 1,210 s on 16 vCPUs (AMD EPYC).", "rev-vdW-DF2 search for a saddle and its ends in our DFT code, with the learned potential PET-MAD choosing the steps, 2 runs (98 atoms): 1,056 to 1,225 s each on 16 vCPUs (Intel Xeon).", "rev-vdW-DF2 relaxation of a slab in our DFT code (84 atoms): 23 s on 16 vCPUs (AMD EPYC).", "rev-vdW-DF2 single point on a slab in our DFT code, with a search for lower electronic states, 3 runs (84 to 98 atoms): 16 to 371 s each on 16 vCPUs (AMD EPYC, Intel Xeon).", "r²SCAN+rVV10 single point on a slab in our DFT code, with a search for lower electronic states, 2 runs (84 to 98 atoms): 92 to 124 s each on 16 vCPUs (AMD EPYC).", "optB88-vdW single point on a slab in our DFT code, with a search for lower electronic states, 2 runs (84 to 98 atoms): 29 to 48 s each on 16 vCPUs (AMD EPYC).", "RPBE single point on a slab in our DFT code, with a search for lower electronic states, 2 runs (84 to 98 atoms): 41 to 64 s each on 16 vCPUs (AMD EPYC, Intel Xeon).", "searches for saddles and their ends with a learned potential, and not DFT (98 atoms): 17 s on one shared H100.", "rev-vdW-DF2 force constants of an adsorbate by finite differences in our DFT code, 3 runs (98 atoms): 330 to 850 s each on 16 vCPUs (AMD EPYC, Intel Xeon)."]}